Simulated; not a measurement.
{"step": "CH2CCH* → CH2C* + CH*", "face": "Ir(111)", "about": "Part of a network of reactions for the thermal atomic layer deposition of Ir on itself. The slab was cut from the crystal at rev-vdW-DF2's lattice (a = 3.859 Å), and is 11.1 Å thick, with its lowest 67% of atoms held. In rev-vdW-DF2's tests of this slab with Cl, CO and an adatom, a finer k-mesh than the energies' moved an energy of adsorption by up to 0.02 eV (1.0%), a wider cell (where the site was the same) by 0.05 eV (2.3%), and more held layers by 0.06 eV (2.9%), where the percentages are of those energies' mean size.", "method": "Plane-wave PAW DFT in our DFT code. rev-vdW-DF2 made the structures and vibrations, from starts that learned potentials proposed, and r²SCAN+rVV10, optB88-vdW and RPBE are single points on those structures. optB88-vdW is close kin to rev-vdW-DF2, so their agreement shows little, and RPBE has no dispersion, so it binds large fragments too weakly. A star marks what is adsorbed. Each fragment is alone in its cell on a clean face, where a film that grows is crowded and rough. Energies are electronic, with no zero-point energy unless they say so. The slab is Ir96, with its lowest 64 atoms held, in a cell of 1.03 nm² by 27.5 Å, with a dipole correction. Its k-mesh is 2×2 shifted for structures and 3×3 shifted for energies, which are extrapolated from a Gaussian smearing of 0.2 eV. Each energy had a search for lower electronic states. rev-vdW-DF2's also tested for a magnet, and the other methods have spin only where it found one. Wavenumbers are with the slab held still, so by the reduced mass the stretch of a bond to one of its atoms is too low, by up to about half where that atom is much the lighter. Reactants and products are each at their lowest found, and apart, from runs that aren't among those timed here. Atoms count as bonded within 1.22 times the sum of their covalent radii plus 0.1 Å, and hollows of different stacking aren't told apart.", "search": "The learned potential PET-MAD began 18 scans and 40 guesses with the bonds half made, and refined the lowest, which it also tried at 24 other places. Another learned potential climbed from 32 copies of the lowest tops. DFT tried 1 of the lowest paths, and a lower one may exist. Moves between sites and conformers are taken to be faster than the step. One calculator jumped between all these structures, which is the likely cause of any warning on its trajectory's energy.", "known_errors": ["Against 15 barriers of small molecules on Ru, Rh, Ir and NiAl, derived from measurements (three are those of functionals that match molecular beams, one of them RPBE), the mean absolute error was 0.41 eV (46% of the mean size) in rev-vdW-DF2, 0.50 (55%) in r²SCAN+rVV10, 0.35 (39%) in optB88-vdW and 0.16 (18%) in RPBE. On average rev-vdW-DF2 put the 7 from the gas 0.56 eV (77%) too low, the 5 splittings on the surface 0.29 eV (31%) too low and the 3 recombinations 0.28 eV (22%) too high. In rev-vdW-DF2, 29 differences between them of over 0.2 eV (0.87 on average) were 58% off, and 86% had the right sign. So rev-vdW-DF2 missed our pass mark (0.2 eV and 25%, with differences under 50% off and 85% right in sign). RPBE met it. Trends between faces are barely tested. No measured case had a halogen, a precursor or a large ligand, or was on Mo or a silicide.", "A random 162 steps were searched again on PET-MAD alone, about three times as hard and from another seed. In rev-vdW-DF2 its top was over 0.1 eV lower (about 14% of a typical barrier) in 24, and that much higher in 11. Only 10 of the lower ones were converged saddles that lead to the products, and those were at most 0.5 eV lower.", "As a test of the program alone, VASP made r²SCAN+rVV10 single points on the same structures for 1099 steps of smaller fragments without spin. Its barriers differed from our DFT code's by a mean 0.004 eV (0.6% of their mean size), and by at most 0.03."], "outcome": "The top is a saddle that was converged on DFT's forces, with a negative curvature along its mode. DFT relaxations from its two sides gave the structures before and after it. Those could stop at 0.05 eV/Å, so either may be a shelf and no true minimum. The C–C distance is already 2.08 Å in the minimum before this saddle, which is past what counts as a bond. DFT also followed that first stretch, and its top lies 0.09 eV lower in rev-vdW-DF2.", "top_above_the_reactants_eV": {"rev-vdW-DF2": 0.81, "r²SCAN+rVV10": 0.75, "optB88-vdW": 0.85, "RPBE": 0.81, "range": "0.10 eV, 12% of their mean size (0.10 eV without RPBE)"}, "reaction_energy_eV": {"rev-vdW-DF2": -0.63, "r²SCAN+rVV10": -0.77, "optB88-vdW": -0.58, "RPBE": -0.63, "range": "0.19 eV, 29% of their mean size (0.19 eV without RPBE)", "signs": "agree"}, "rates": {"about": "By transition-state theory, at kT/h over the highest in free energy of the top and the two sides, with no tunnelling, diffusion or count of equivalent paths. Where two fragments meet, a constant is per site, and is to be multiplied by both coverages. The adsorbate's atoms vibrate harmonically on a rigid slab, with imaginary modes and those under 50 cm⁻¹ raised to that, which understates the entropy of what is loosely bound.", "°C": [200, 300, 400], "forward": {"rev-vdW-DF2_zero_point_change_to_the_top_eV": -0.05, "rev-vdW-DF2_prefactor_over_the_top_at_300_°C_per_s": "8.2e+12", "log10_rate_constant_per_s": {"rev-vdW-DF2": [4.8, 6.3, 7.3], "r²SCAN+rVV10": [5.4, 6.8, 7.7], "optB88-vdW": [4.3, 5.9, 7.0], "RPBE": [4.8, 6.3, 7.3], "range": [1.1, 0.9, 0.7], "range_without_RPBE": [1.1, 0.9, 0.7]}}, "backward": {"rev-vdW-DF2_zero_point_change_to_the_top_eV": -0.01, "rev-vdW-DF2_prefactor_over_the_top_at_300_°C_per_s": "7.2e+12", "log10_rate_constant_per_s": {"rev-vdW-DF2": [-2.4, 0.3, 2.2], "r²SCAN+rVV10": [-3.2, -0.4, 1.6], "optB88-vdW": [-2.3, 0.4, 2.2], "RPBE": [-2.4, 0.3, 2.2], "range": [0.9, 0.8, 0.6], "range_without_RPBE": [0.9, 0.8, 0.6]}}}, "in_rev-vdW-DF2": {"apart": {"CH2CCH*": "C to 2 Ir (×2); C to 1 Ir", "CH*": "C to 3 Ir", "CH2C*": "C to 3 Ir; C to 1 Ir"}, "along_the_path": {"before": {"eV_against_the_top_on_the_structures_mesh": -0.09, "parting_C1–C3_Å": 2.08, "bonded": "C to 3 Ir (×2); C to 1 Ir"}, "top": {"eV_against_the_top_on_the_structures_mesh": 0.0, "parting_C1–C3_Å": 2.22, "bonded": "C to 2 Ir; C to 3 Ir; C to 1 Ir"}, "after": {"eV_against_the_top_on_the_structures_mesh": -1.3, "parting_C1–C3_Å": 2.87, "bonded": "C to 3 Ir (×2); C to 1 Ir"}}, "at_the_top": {"bonds_to_the_slab_Å": {"C1–Ir(s)": [1.89, 2.03], "C3–Ir(s)": [2.0, 2.02, 2.05], "C4–Ir(s)": [2.25]}, "own_bonds_Å": {"C1–H2": 1.09, "C3–C4": 1.41, "C4–H5": 1.09, "C4–H6": 1.09}, "bader_charge_e": -0.5, "bader_charges_e": {"C1": -0.33, "H2": 0.12, "C3": -0.36, "C4": -0.06, "H5": 0.07, "H6": 0.07}, "work_function_eV": {"clean": 5.75, "with_it": 5.07}, "d_band_centre_of_the_bonded_atoms_when_clean_eV": -2.13, "largest_move_of_a_slab_atom_Å": 0.24, "wavenumbers_cm-1": "199i 201 272 404 430 502 561 677 705 708 876 905 976 1266 1412 3023 3050 3111", "structure_Å": "C1 0.00 0.00 1.46; H2 -0.12 0.03 2.55; C3 -0.42 2.18 1.34; C4 -0.38 3.24 2.26; H5 0.57 3.50 2.75; H6 -1.29 3.56 2.76; Ir(s) -0.38 -1.22 0.07; Ir(s) 1.04 1.24 0.23; Ir(s) -1.77 1.24 0.20; Ir(s) -0.37 3.73 0.06"}}, "run_times": ["a search for a fragment's poses with the learned potential PET-MAD (102 atoms): 481 s on 16 vCPUs (AMD EPYC).", "a search for a step's saddles with the learned potential PET-MAD (102 atoms): 2,746 s on 16 vCPUs (AMD EPYC).", "rev-vdW-DF2 search for a saddle and its ends in our DFT code, with the learned potential PET-MAD choosing the steps, 2 runs (102 atoms): 862 to 2,864 s each on 16 vCPUs (AMD EPYC).", "rev-vdW-DF2 relaxation of a slab in our DFT code (96 atoms): 58 s on 16 vCPUs (AMD EPYC).", "rev-vdW-DF2 single point on a slab in our DFT code, with a search for lower electronic states, 3 runs (96 to 102 atoms): 30 to 1,040 s each on 16 vCPUs (AMD EPYC, Intel Xeon).", "r²SCAN+rVV10 single point on a slab in our DFT code, with a search for lower electronic states, 2 runs (96 to 102 atoms): 206 to 340 s each on 16 vCPUs (AMD EPYC).", "optB88-vdW single point on a slab in our DFT code, with a search for lower electronic states, 2 runs (96 to 102 atoms): 52 to 106 s each on 16 vCPUs (AMD EPYC).", "RPBE single point on a slab in our DFT code, with a search for lower electronic states, 2 runs (96 to 102 atoms): 39 to 94 s each on 16 vCPUs (AMD EPYC).", "searches for saddles and their ends with a learned potential, and not DFT (102 atoms): 31 s on one shared H100.", "rev-vdW-DF2 force constants of an adsorbate by finite differences in our DFT code (102 atoms): 1,445 s on 16 vCPUs (AMD EPYC)."]}